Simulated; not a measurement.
{"formula": "Ag2ZnSiSe4", "space_group": "I-4", "property": "point defect", "of": {"defect": "Zn vacancy"}, "method": {"name": "HSE06 supercell at one k-point, with the atoms held where r²SCAN left them after a search in PBEsol, and corrected for its size", "program": "VASP 6.6.1, with our DFT code for the band gap and the permittivities, and pydefect 0.10.1 for the correction", "known_error": "This sort of defect wasn't checked systematically, but donors' levels deeper than 0.1 eV were 0.3 eV from measured ones on average, and anion vacancies' 0.5 eV."}, "notes": ["Charges from +2 to −2 were calculated, in a supercell of 48 atoms whose images lie 10.9 Å apart. There, at one mean-value k-point, away from Γ, VASP relaxed 26 defect structures with PBEsol, and then, with r²SCAN, the best at each charge that the defect held. A relaxation stops, often at its first step in the second functional, once it is predicted to gain under 4 meV more in the first or 8 meV in the second, and that gain is counted. One that runs out of steps may have up to 50 meV left. The size correction (after Kumagai and Oba) uses a static permittivity of 9.5 to 10.0 by axis.", "VASP then ran HSE06 on six of the defect's structures and on the perfect cell, with the atoms held. Those are the states that were stable in r²SCAN or might become so, and the hybrid hasn't tested any other charge. The valence-band top is the perfect cell's highest level, moved by r²SCAN's step from its k-point to the true top, and the gap of 2.0 eV is HSE06's by our DFT code.", "The remaining notes are on the crystal's structure and ground state.", "r²SCAN puts Cu's and Ag's filled d levels too high, so such a compound's gap is typically 0.6 to 1.1 eV too narrow, and can close."], "caution": "Some of these results are doubtful; see the notes after them.", "values": {"stable_charges": null, "transition_levels": null}, "structure": {"cell": {"a": 5.981, "c": 10.79}, "sites": [["Ag", "2a", 0, 0, 0], ["Ag", "2c", 0, 0.5, 0.25], ["Zn", "2b", 0, 0, 0.5], ["Si", "2d", 0, 0.5, 0.75], ["Se", "8g", 0.2096, 0.2645, 0.6295]], "relaxed_in": "r²SCAN", "starting_structure": "a calculated one, made by putting other elements into a structure from the Materials Project or the Crystallography Open Database and relaxing it with the learned potential PET-OMat"}, "ground_state": {"method": "r²SCAN", "program": "our DFT code", "energy_above_hull_meV_per_atom": 6, "magnetic_order": "none"}, "notes_on_the_results": {"notes": ["The defect's levels aren't settled, since at a charge of +2 the whole cell rearranged. Started from the same rearrangement, the perfect supercell gains nothing that matters in PBEsol, so the rearrangement is the defect's own, and reaches too far for this cell. The study goes on without counting those runs of the defect, so none of the numbers below is settled.", "As the Fermi level rises through the gap, the defect's charge goes from +1 to 0, then −1, then −2. (+1/0) lies 0.09 eV above the valence-band top and 1.88 eV below the conduction-band bottom. (0/−1) lies 0.40 eV above the valence-band top and 1.58 eV below the conduction-band bottom. (−1/−2) lies 0.71 eV above the valence-band top and 1.27 eV below the conduction-band bottom.", "Counting from the valence-band top, the study from r²SCAN's energies, in the same gap, has (0/−1) at 0.39 eV; (−1/−2) at 0.51 eV.", "At a charge of −2, its 4 nearest Se (at first 2.45 Å away) move about 0.2 Å inwards. At a charge of −1, with one unpaired electron and 51% of the atoms' spin on five Se and one Ag, its 4 nearest Se (at first 2.45 Å away) move about 0.15 Å inwards. At a charge of 0, its 4 nearest Se (at first 2.45 Å away) move by 0.1 to 0.6 Å inwards, and two Se have formed a bond of 2.48 Å. At a charge of +1, with one unpaired electron and 35% of the atoms' spin on two Se, its 4 nearest Se (at first 2.45 Å away) move by 0.1 to 0.6 Å inwards, and two Se have formed a bond of 2.48 Å.", "At a charge of +1 a carrier has a wide orbital, which in so small a cell gains up to 0.11 eV too much by exchange with itself, so it may be bound that much less.", "At a charge of +2 at least one starting structure didn't settle, or rearranged the whole cell, and is left out. At a charge of 0 or above, the vacancy's holes can bond the anions around it in many ways. So further starting structures brought those anions together, or moved one towards the empty site. The most promising new structures, if any, were also relaxed in r²SCAN, and count where it finds them clearly lower. A still lower one isn't ruled out.", "These further numbers aren't settled. Another state at a charge of +2 isn't counted, since the whole cell rearranged. If it is counted, then by HSE06's own states, at +2, +1, 0, −1 and −2, the uncounted state at a charge of +2 misses being stable by 0.05 eV."]}, "run_times": {"this_property": ["Our DFT code, r²SCAN single point (8 atoms, 4×4×4 k-mesh): 10 s on 4 vCPUs (AMD EPYC).", "Our DFT code, HSE06 single point with band energies (8 atoms, 75 k-points, bands at 2 k-points): 57 s on 16 vCPUs (AMD EPYC).", "Our DFT code, r²SCAN single point with band energies (8 atoms, 5×5×5 k-mesh, bands at 4 k-points): 11 s on 4 vCPUs (AMD EPYC).", "Our DFT code, r²SCAN DFPT Γ-point phonons, permittivity and Born charges with their ground state (8 atoms, 128 k-points, further k-points of its own for the field's response): 70 s on 16 vCPUs (AMD EPYC).", "pydefect, finite-size charge corrections, 33 runs: 1 to 3 s each on 4 vCPUs, summing to 73 s.", "Its runs, timed or not, include those on the perfect crystal, and the semilocal search for the defect's structures."]}}